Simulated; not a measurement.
{"subject": "A step of wet etching: the Si–Ge bond of SiH(GeH₃)₂–GeH₃, attacked in water by H₂O₂ with NH₃, as an oxidant, with 3 further water molecules", "context": "The cluster is a free molecule that stands for one site of SiGe, with no lattice to hold it. The etchant is met in the SC-1 clean. Clusters and etchants are crossed systematically, so this needn't be a workable etch, and one step's rate isn't a film's etch rate.", "cluster_smiles": "[GeH3][SiH:1]([GeH3])[GeH3:2]", "etchant_smiles": "[OH:3][OH:4].N", "numbered_atoms": "1 is the centre, 2 leaves it, and 3 or an atom like it attacks, and parts from 4. Protons on N, O, S and halogens are free to move, so the names are of the starting forms.", "total_charge": 0, "method": {"search": "A learned potential (OrbMol-v2), with a correction for the solvent that we fitted to DFT, searched at random for the complexes, intermediates and saddles, with protons passing directly or by way of the other molecules. It kept only paths on which the named etchant breaks the named bond, though a water may bind the centre too, and which leave the cluster's other bonds whole. So an attack by another of the molecules, on another bond or on a capping group may be faster. Most of that search ran on a quicker network that we taught to copy the potential, which then refined the lowest. All structures are closed shells, so no path by way of radicals, or of the solid's own electrons and holes, was searched.", "structures_and_vibrations": "B3LYP-D4 in PySCF, in a C-PCM continuum of water with SMD's radii (but at least 2 Å for metals), then converged the lowest candidates, followed each saddle downhill to both its ends by relaxations in short steps, and gave the vibrations, by differences of its forces. Its basis is def2-SVP on H to F, and def2-TZVP on heavier atoms without the main groups' f functions, with diffuse functions on N, chalcogens and halogens. Every structure, vibration and energy here is from DFT or beyond. ", "energies": "Final energies are single points by PySCF, in the def2-TZVPD basis with density fitting, in SMD's continuum of water at 25 °C, with SMD18's radii for Br and I and at least 2 Å for each metal. Elements past Kr have def2's scalar-relativistic core potentials, and there is no other relativity, no spin–orbit coupling and no counterpoise correction. The second continuum is C-PCM, with 1.2 times the van der Waals radii (1.32 Å for H, and at least 2.4 Å for metals) and no surface tensions. The values in a vacuum are on the same structures. There most ions with two or more negative charges don't bind their last electrons, which only the basis holds in. CCSD(T) is a composite estimate of its basis limit in a vacuum, with ωB97M-V's solvation energy added: Hartree–Fock in quadruple zeta, MP2's correlation extrapolated from triple and quadruple zeta (both by PySCF), and Psi4's DLPNO-CCSD(T) less its local MP2 in triple zeta, with its normal cut-offs, but for a tight one on pairs and looser ones on triples. The bases are jun-cc-pV(n+d)Z for H, B to F and Al to Cl, cc-pwCVnZ for the d block, and aug-cc-pwCVnZ less its highest diffuse shell for the heavier p block, with core potentials from Cu on. The d block's outer cores and the heavier p block's d shells are correlated, and other cores are frozen. On 14 small reactions of ours, the local approximation was 0.014 eV (0.6% of their mean size) from canonical CCSD(T) on average, and at most 0.04 eV (3%), and bound every complex a little too weakly.", "charges_and_bond_orders": "Charges, Wiberg's bond orders (both in intrinsic atomic orbitals) and frontier levels are ωB97M-V's in SMD. Atoms are numbered by their lines in that point's own structure, and angles are in degrees.", "free_energies": "A free energy adds to each method's energy the zero-point and thermal terms of a rigid rotor and harmonic oscillator, with Grimme's free-rotor entropy for soft modes, at 1 mol/L. Each state is the lowest arrangement that was found for it, with no symmetry number or entropy of conformers, so values are for one bond. Changes of conformer and of hydrogen bonds, the moves of protons away from an intermediate's centre or within the reactants' and products' complexes, and a metal's uptake of water are all taken to be fast.", "barriers_and_rates": "The barrier is the largest rise in free energy along the path, from the separate reactants, their complex, or any intermediate that is reached before that rise's top. B3LYP-D4, with estimated thermal terms, judges which minima off the path are so reached. But where such a minimum seemed deep enough to raise the barrier, and its way in lay within about 30 kJ/mol of that top, ωB97M-V at 25 °C settles it for all methods. Every method's barrier is along the path that is lowest by ωB97M-V, which needn't be its own lowest. Rates are Eyring's, with no tunnelling or recrossing. The continuum is that of pure water at 25 °C at every temperature, which is a rough stand-in for a hot or concentrated bath, and its own entropy is counted in the energy. Bringing molecules together costs a gas's entropy here, so a barrier from the separate reactants probably grows too fast with temperature, by roughly 15 kJ/mol in 100 K, and these rates give no reliable activation energy."}, "known_errors": "These calculations missed their check against measurements, in every method. On 31 measured rates of molecules in water, ωB97M-V's barriers are 13 kJ/mol (17%) off on average, which is over a hundredfold in rate. It orders 49 of 53 clearly different pairs of molecules' rates rightly, but its differences are about as far off as the measured ones are large. Against 19 etch rates of Si, Ge and their compounds, each taken as one site's barrier, it's 27 kJ/mol (30%) off, and orders only 16 of 21 clear pairs rightly, so it doesn't predict selectivities. Its 22 activation energies are 30 kJ/mol (51%) too low on average. No molecule tested an oxidation, fluoride's attack on Si, or any bond of Si or Ge but Si–O, and nothing tested HfO₂, ZrO₂, a low-k film or any III–V compound but AlN. For bonds of Ge, ωB97M-V rightly makes SiGe slower than Si in TMAH, but with a barrier 40 kJ/mol (46%) too high. That of Ge in H₂O₂ is 57 (83%) too high, which wrongly makes it slower than Si there, though it really etches far faster. In our oxidations by peroxides, ωB97M-V is on average 14 kJ/mol (about 12% of the barrier) above CCSD(T) at 100 highest saddles whose O–O is over 1.7 Å, by up to 49, but on average level with it at 292 shorter ones. So a barrier with a long O–O is probably too high, and its choice between two mechanisms with unlike O–O lengths is unreliable. The products' complex is the lowest oxidised form that was found, which may lie further steps beyond the last saddle. In our own tests, three new searches in place of the one, with an earlier and less thorough way of following them up, moved 102 barriers by 4 kJ/mol (6%) on average, 13 of them by over 10, and by at most 26. Converging and vibrating the structures again in a triple-zeta basis on every atom moved 21 smaller cases' barriers by 1.2 kJ/mol (1.4%) on average, and by at most 4. The forces leave out the grid's response. Adding it, on a finer grid, moved 34 structures' free energies by 0.3 kJ/mol on average (0.4% of a typical barrier), and by at most 3.", "separate_reactants": {"about": "The zero of every level is the cluster alone at 1 mol/L, and the etchant together with its waters at 1 mol/L, each in the continuum. That leaves out the coming together of NH₃ and H₂O₂ from a dilute bath, whose free energy is +3 kJ/mol by ωB97M-V at 1 mol/L, from three waters round each.", "cluster": {"centre": "Si2", "centre's_charge": 0.14, "centre's_neighbours": [{"atoms": "Si2–Ge4", "group": "GeH₃, which leaves", "length_ang": 2.39, "bond_order": 0.99, "charge": 0.24}, {"atoms": "Si2–Ge1", "group": "GeH₃", "length_ang": 2.39, "bond_order": 0.99, "charge": 0.24, "angle_from_the_leaving_atom": 110}, {"atoms": "Si2–Ge3", "group": "GeH₃", "length_ang": 2.391, "bond_order": 0.99, "charge": 0.24, "angle_from_the_leaving_atom": 110}, {"atoms": "Si2–H8", "group": "H", "length_ang": 1.49, "bond_order": 0.96, "charge": -0.1, "angle_from_the_leaving_atom": 109}], "highest_filled_eV": -9.488, "lowest_empty_eV": 1.269}, "etchant_with_its_waters": {"molecules": "H₂O₂ + NH₃ + 3 H₂O", "highest_filled_eV": -10.094}}, "mechanism": "oxidation in several steps", "lowest_path_found": [{"point": "the reactants' complex", "molecules": "Ge₃SiH₁₀ + H₂O₂ + NH₃ + 3 H₂O", "free_energy_at_25_C_kJ_per_mol": {"ωB97M-V": 27.4, "PBE0-D3(BJ)": 25.7, "r²SCAN-D4": 28.5, "LC-ωPBE-D3(BJ)": 25.0, "ωB97M-V in C-PCM": 39.5}, "energy_without_thermal_terms_by_ωB97M-V_kJ_per_mol": -27.8, "centre": "Si2", "centre's_charge": 0.12, "centre's_neighbours": [{"atoms": "Si2–Ge4", "group": "GeH₃, which leaves", "length_ang": 2.39, "bond_order": 0.99, "charge": 0.25}, {"atoms": "Si2–Ge1", "group": "GeH₃", "length_ang": 2.39, "bond_order": 0.99, "charge": 0.25, "angle_from_the_leaving_atom": 110}, {"atoms": "Si2–Ge3", "group": "GeH₃", "length_ang": 2.39, "bond_order": 0.99, "charge": 0.24, "angle_from_the_leaving_atom": 110}, {"atoms": "Si2–H14", "group": "H", "length_ang": 1.486, "bond_order": 0.95, "charge": -0.1, "angle_from_the_leaving_atom": 109}], "imaginary_modes_counted_as_real_per_cm": ["22i"]}, {"point": "saddle 1", "what": "Between the two ends of its descents, Si2–O5 forms.", "unstable_mode_per_cm": "80i", "that_mode_mostly_changes": ["Si2–O5"], "free_energy_at_25_C_kJ_per_mol": {"ωB97M-V": 63.4, "PBE0-D3(BJ)": 67.6, "r²SCAN-D4": 59.0, "LC-ωPBE-D3(BJ)": 69.3, "ωB97M-V in C-PCM": 66.8}, "energy_without_thermal_terms_by_ωB97M-V_kJ_per_mol": -2.7, "centre": "Si2", "centre's_charge": 0.26, "centre's_neighbours": [{"atoms": "Si2–Ge4", "group": "GeH₃, which leaves", "length_ang": 2.391, "bond_order": 0.97, "charge": 0.23}, {"atoms": "Si2–Ge1", "group": "GeH₃", "length_ang": 2.393, "bond_order": 0.97, "charge": 0.23, "angle_from_the_leaving_atom": 120}, {"atoms": "Si2–Ge3", "group": "GeH₃", "length_ang": 2.401, "bond_order": 0.96, "charge": 0.22, "angle_from_the_leaving_atom": 119}, {"atoms": "Si2–O5", "group": "O(O)", "length_ang": 2.239, "bond_order": 0.18, "charge": -0.54, "hydrogen_bonds_accepted": 2, "angle_from_the_leaving_atom": 86}, {"atoms": "Si2–H14", "group": "H", "length_ang": 1.533, "bond_order": 0.83, "charge": -0.22, "angle_from_the_leaving_atom": 96}]}, {"point": "intermediate 1", "what": "an adduct", "molecules": "Ge₃SiH₁₁O₂⁻ + NH₄⁺ + 3 H₂O", "free_energy_at_25_C_kJ_per_mol": {"ωB97M-V": 54.5, "PBE0-D3(BJ)": 57.6, "r²SCAN-D4": 48.4, "LC-ωPBE-D3(BJ)": 65.2, "ωB97M-V in C-PCM": 56.8}, "energy_without_thermal_terms_by_ωB97M-V_kJ_per_mol": -10.2, "centre": "Si2", "centre's_charge": 0.46, "centre's_neighbours": [{"atoms": "Si2–Ge4", "group": "GeH₃, which leaves", "length_ang": 2.408, "bond_order": 0.92, "charge": 0.17}, {"atoms": "Si2–Ge1", "group": "GeH₃", "length_ang": 2.559, "bond_order": 0.72, "charge": -0.01, "angle_from_the_leaving_atom": 91}, {"atoms": "Si2–Ge3", "group": "GeH₃", "length_ang": 2.396, "bond_order": 0.95, "charge": 0.18, "angle_from_the_leaving_atom": 117}, {"atoms": "Si2–O6", "group": "O(O)", "length_ang": 1.903, "bond_order": 0.36, "charge": -0.53, "hydrogen_bonds_accepted": 2, "angle_from_the_leaving_atom": 86}, {"atoms": "Si2–H14", "group": "H", "length_ang": 1.492, "bond_order": 0.9, "charge": -0.15, "angle_from_the_leaving_atom": 124}]}, {"point": "saddle 2", "what": "Between the two ends of its descents, Ge4–O5 forms, Si2–Ge4 breaks and O5–O6 breaks.", "unstable_mode_per_cm": "452i", "that_mode_mostly_changes": ["O5–O6", "Ge4–O5"], "free_energy_at_25_C_kJ_per_mol": {"ωB97M-V": 83.8, "PBE0-D3(BJ)": 74.2, "r²SCAN-D4": 48.0, "LC-ωPBE-D3(BJ)": 106.6, "ωB97M-V in C-PCM": 83.0}, "energy_without_thermal_terms_by_ωB97M-V_kJ_per_mol": 28.9, "centre": "Si2", "centre's_charge": 0.51, "centre's_neighbours": [{"atoms": "Si2–Ge4", "group": "GeH₃, which leaves", "length_ang": 2.53, "bond_order": 0.67, "charge": 0.14}, {"atoms": "Si2–Ge1", "group": "GeH₃", "length_ang": 2.395, "bond_order": 0.95, "charge": 0.17, "angle_from_the_leaving_atom": 105}, {"atoms": "Si2–Ge3", "group": "GeH₃", "length_ang": 2.466, "bond_order": 0.84, "charge": 0.11, "angle_from_the_leaving_atom": 91}, {"atoms": "Si2–O5", "group": "O(O)", "length_ang": 1.786, "bond_order": 0.51, "charge": -0.56, "hydrogen_bonds_accepted": 1, "angle_from_the_leaving_atom": 71}, {"atoms": "Si2–H14", "group": "H", "length_ang": 1.515, "bond_order": 0.82, "charge": -0.2, "angle_from_the_leaving_atom": 147}], "other_changing_bonds": [{"atoms": "Ge4–O5", "length_ang": 2.578, "bond_order": 0.16}, {"atoms": "O5–O6", "length_ang": 1.614, "bond_order": 0.81}]}, {"point": "the products' complex", "molecules": "Ge₂SiH₇O⁻ + GeH₄O + NH₄⁺ + 3 H₂O", "free_energy_at_25_C_kJ_per_mol": {"ωB97M-V": -379.0, "PBE0-D3(BJ)": -367.1, "r²SCAN-D4": -379.8, "LC-ωPBE-D3(BJ)": -375.6, "ωB97M-V in C-PCM": -374.6}, "energy_without_thermal_terms_by_ωB97M-V_kJ_per_mol": -445.1, "centre": "Si2", "centre's_charge": 0.8, "centre's_neighbours": [{"atoms": "Si2–Ge4", "group": "GeH₃(O), which leaves", "length_ang": 4.375, "bond_order": 0, "charge": 0.81}, {"atoms": "Si2–Ge1", "group": "GeH₃", "length_ang": 2.403, "bond_order": 0.92, "charge": 0.15}, {"atoms": "Si2–Ge3", "group": "GeH₃", "length_ang": 2.402, "bond_order": 0.93, "charge": 0.15}, {"atoms": "Si2–O6", "group": "O", "length_ang": 1.618, "bond_order": 0.89, "charge": -1.01, "hydrogen_bonds_accepted": 3}, {"atoms": "Si2–H14", "group": "H", "length_ang": 1.499, "bond_order": 0.88, "charge": -0.18}]}], "barrier": {"at_25_C_kJ_per_mol": {"ωB97M-V": 83.8, "PBE0-D3(BJ)": 74.2, "r²SCAN-D4": 59.0, "LC-ωPBE-D3(BJ)": 106.6, "ωB97M-V in C-PCM": 83.0}, "range_over_the_methods_kJ_per_mol": 47.6, "that_range_as_percent_of_ωB97M-V's_barrier": 57, "by_ωB97M-V_it_runs": "from the separate reactants to saddle 2", "its_parts_by_ωB97M-V_kJ_per_mol": {"energy_in_a_vacuum": 35.7, "the_continuum": -6.8, "zero_point_energy": 2.0, "thermal_enthalpy": 2.4, "minus_T_times_entropy": 50.5}, "the_same_rise_by_the_structures'_B3LYP-D4_kJ_per_mol": 82.1}, "rates": [{"celsius": 25, "barrier_by_ωB97M-V_kJ_per_mol": 83.8, "log10_of_the_rate_per_second_with_1_mol_per_L_of_etchant_with_its_parts_together": {"ωB97M-V": -1.9, "PBE0-D3(BJ)": -0.2, "r²SCAN-D4": 2.5, "LC-ωPBE-D3(BJ)": -5.9, "ωB97M-V in C-PCM": -1.8}}, {"celsius": 80, "barrier_by_ωB97M-V_kJ_per_mol": 93.4, "log10_of_the_rate_per_second_with_1_mol_per_L_of_etchant_with_its_parts_together": {"ωB97M-V": -0.9, "PBE0-D3(BJ)": 0.5, "r²SCAN-D4": 2.5, "LC-ωPBE-D3(BJ)": -4.3, "ωB97M-V in C-PCM": -0.8}}], "net_reaction": {"about": "That bond's reaction with the neutral reagent, between separate molecules in the continuum with no explicit water, each at 1 mol/L but for water, which is pure. The path's own products may differ from these, as by taking up water. Against eight measured equilibria, ωB97M-V's net reactions are 28 kJ/mol (109%) too favourable for the four in which HF replaces a borate's OH, and 6 (47%) off on average for the rest.", "smiles": "OO + [GeH3][SiH]([GeH3])[GeH3] >> O + [GeH3][O][SiH]([GeH3])[GeH3]", "free_energy_at_25_C_kJ_per_mol": {"ωB97M-V": -408.1, "PBE0-D3(BJ)": -386.6, "r²SCAN-D4": -397.8, "LC-ωPBE-D3(BJ)": -401.7, "CCSD(T)": -414.5, "ωB97M-V in C-PCM": -405.4}, "energy_without_thermal_terms_by_ωB97M-V_kJ_per_mol": -421.8}, "other_saddles_or_held_points": {"about": "These are the structures' own B3LYP-D4 energies, with no thermal terms, above the reactants' complex. None is on the paths above.", "list": [{"between": ["the reactants' complex", "the products' complex"], "is_a_saddle": true, "energy_kJ_per_mol": 53.3, "changing_bonds_ang": ["Si–Ge 2.52", "Ge–O 2.59", "O–O 1.69"]}]}, "starts_in_the_search": 8646, "series": ["Si–GeH₃, with H or GeH₃ on the centre, in which what changes is the number of GeH₃ groups on the centre", "SiH–GeH₃, with SiH₃ or GeH₃ on the centre, in which what changes is the number of GeH₃ groups on the centre", "MH with three M′H₃ groups, one of which leaves, in which what changes is the elements M and M′", "SiH(GeH₃)₂–GeH₃ with each etchant"], "structures_ang": {"the separate cluster": ["Ge -1.909 -0.690 0.993", "Si -0.333 0.466 -0.381", "Ge 1.278 1.575 0.994", "Ge 0.770 -1.084 -1.828", "H -2.629 0.277 1.957", "H -1.181 -1.755 1.840", "H -2.979 -1.405 0.141", "H -1.051 1.481 -1.202", "H 0.602 2.580 1.951", "H 2.040 0.540 1.848", "H 2.310 2.343 0.141", "H 1.814 -0.373 -2.716", "H 1.503 -2.151 -0.988", "H -0.236 -1.806 -2.750"], "the reactants' complex": ["Ge 0.326 2.941 1.766", "Si -0.176 1.583 -0.135", "Ge 1.856 0.876 -1.177", "Ge -1.500 2.810 -1.702", "O -1.221 -3.326 0.245", "O -0.220 -2.851 -0.678", "N -1.607 -1.242 -2.258", "O 1.464 -0.922 2.634", "O -1.153 -1.621 2.332", "O 2.203 -2.468 0.517", "H -0.954 3.327 2.538", "H 1.269 2.203 2.741", "H 1.029 4.240 1.322", "H -0.944 0.392 0.313", "H 2.431 2.035 -2.020", "H 2.918 0.484 -0.131", "H 1.623 -0.327 -2.114", "H -0.793 4.131 -2.069", "H -2.886 3.155 -1.115", "H -1.717 2.008 -3.003", "H -1.170 -2.673 1.000", "H -0.746 -2.203 -1.291", "H -1.017 -0.576 -2.761", "H -2.120 -1.775 -2.964", "H -2.299 -0.692 -1.743", "H 1.661 0.008 2.441", "H 1.815 -1.435 1.862", "H -0.224 -1.297 2.467", "H -1.660 -0.829 2.097", "H 2.478 -3.348 0.815", "H 1.332 -2.608 0.071"], "saddle 1": ["Ge -1.051 -0.812 2.813", "Si -0.167 -1.950 0.903", "Ge -1.477 -1.862 -1.107", "Ge 2.179 -2.392 0.758", "O 0.351 0.106 0.185", "O 1.316 0.822 1.012", "N 1.593 0.459 -2.134", "O -0.401 2.844 1.910", "O -0.409 2.298 -3.045", "O -1.420 1.924 -0.510", "H -1.786 -1.789 3.767", "H -2.083 0.269 2.412", "H 0.016 -0.095 3.673", "H -0.573 -3.368 1.320", "H -0.744 -1.284 -2.339", "H -2.750 -1.001 -0.917", "H -1.962 -3.278 -1.507", "H 2.872 -2.274 2.139", "H 2.427 -3.848 0.286", "H 2.957 -1.472 -0.209", "H 1.116 0.231 -1.193", "H 0.765 1.532 1.422", "H 2.527 0.850 -1.978", "H 1.676 -0.389 -2.702", "H -0.842 2.248 -2.157", "H -0.936 2.672 1.101", "H -0.929 2.470 2.633", "H -0.161 3.228 -3.153", "H 0.995 1.156 -2.624", "H -0.794 1.175 -0.254", "H -2.306 1.530 -0.504"], "intermediate 1": ["Ge 1.132 -0.327 -4.148", "Si 0.607 0.262 -1.714", "Ge 2.718 -0.602 -0.980", "Ge -1.271 -1.246 -1.709", "O 0.865 1.833 0.567", "O 0.054 0.736 0.044", "N 0.091 -1.227 1.986", "O -1.979 0.335 3.178", "O 0.355 1.794 3.250", "O -2.484 1.392 0.732", "H 2.308 0.508 -4.768", "H 1.542 -1.794 -4.517", "H -0.027 -0.050 -5.171", "H 0.513 1.697 -2.111", "H 2.934 -0.595 0.556", "H 3.916 0.161 -1.600", "H 2.873 -2.074 -1.438", "H -0.835 -2.598 -2.325", "H -2.407 -0.705 -2.611", "H -1.915 -1.568 -0.336", "H 0.668 1.795 1.542", "H -3.084 0.876 0.173", "H 0.162 -0.529 1.198", "H -0.700 -0.928 2.588", "H -0.084 -2.165 1.611", "H 0.959 -1.235 2.531", "H -2.331 0.708 2.327", "H -2.718 0.320 3.804", "H 0.235 2.700 3.571", "H -1.574 1.166 0.402", "H -0.523 1.359 3.366"], "saddle 2": ["Ge -0.581 1.271 2.491", "Si -1.408 -0.468 1.067", "Ge -3.697 -0.650 1.968", "Ge -2.254 0.724 -0.999", "O -0.239 -0.705 -0.263", "O 1.058 -1.610 0.059", "N 1.631 1.355 -0.918", "O 3.033 -0.061 1.214", "O 1.854 -2.179 -2.499", "O 2.554 0.317 -3.373", "H -0.557 0.855 3.984", "H 0.858 1.728 2.142", "H -1.469 2.536 2.403", "H -0.998 -1.786 1.693", "H -4.639 -1.557 1.123", "H -4.483 0.681 2.132", "H -3.690 -1.304 3.383", "H -1.306 1.580 -1.881", "H -2.982 -0.246 -1.966", "H -3.346 1.707 -0.485", "H 2.322 1.141 -0.177", "H 1.532 -2.034 -1.575", "H 2.026 1.104 -1.853", "H 0.802 0.754 -0.737", "H 1.367 2.344 -0.887", "H 2.321 -0.683 0.935", "H 2.701 0.336 2.034", "H 1.093 -2.539 -2.978", "H 0.644 -2.324 0.580", "H 2.335 -0.616 -3.120", "H 3.516 0.327 -3.496"], "the products' complex": ["Ge 1.564 -2.287 -2.246", "Si 2.006 -0.908 -0.328", "Ge 2.143 -2.344 1.593", "Ge -2.235 -1.686 0.414", "O -1.635 -0.352 -0.667", "O 0.875 0.233 -0.133", "N 0.736 2.740 -0.961", "O 0.057 1.054 2.251", "O -3.049 1.933 -0.455", "O -1.179 3.274 1.101", "H 0.288 -3.143 -2.071", "H 2.724 -3.270 -2.540", "H 1.357 -1.444 -3.530", "H 3.373 -0.328 -0.533", "H 0.782 -3.011 1.898", "H 2.560 -1.584 2.877", "H 3.169 -3.488 1.400", "H -1.929 -1.308 1.875", "H -3.743 -1.742 0.137", "H -1.523 -2.990 0.018", "H 0.342 2.824 -1.903", "H -0.670 -0.136 -0.480", "H 1.625 3.248 -0.924", "H 0.877 1.704 -0.702", "H 0.068 3.137 -0.265", "H 0.391 0.698 1.376", "H -0.604 0.407 2.542", "H -2.538 1.085 -0.574", "H -3.135 2.304 -1.346", "H -1.905 2.864 0.574", "H -0.791 2.518 1.602"]}, "run_times": ["search by a learned potential (OrbMol-v2) plus a model of solvation (31 atoms): 955 s on 32 vCPUs (AMD EPYC).", "convergence of saddles, with the descents to their ends, by B3LYP-D4 in C-PCM water, in PySCF, 3 runs (31 atoms): 1,309 to 2,024 s each on 16 vCPUs (AMD EPYC).", "relaxation of the lowest candidates by B3LYP-D4 in C-PCM water, in PySCF, 3 runs (31 atoms): 774 to 1,039 s each on 16 vCPUs (Intel Xeon).", "vibrations by B3LYP-D4 in C-PCM water, in PySCF, 5 runs (31 atoms): 1,162 to 1,475 s each on 32 vCPUs (AMD EPYC, Intel Xeon).", "def2-TZVPD single points in PySCF, in four functionals in SMD water, and in ωB97M-V also in C-PCM and a vacuum, 6 runs (31 atoms): 649 to 1,040 s each on 8 vCPUs (AMD EPYC).", "search by a learned potential (OrbMol-v2) plus a model of solvation, 3 runs (14 to 17 atoms): 77 to 508 s each on 16 vCPUs (AMD EPYC, Intel Xeon).", "relaxation of the lowest candidates by B3LYP-D4 in C-PCM water, in PySCF, 4 runs (3 to 17 atoms): 17 to 174 s each on 4 vCPUs (AMD EPYC).", "vibrations by B3LYP-D4 in C-PCM water, in PySCF, 3 runs (14 to 17 atoms): 131 to 197 s each on 16 vCPUs (AMD EPYC, Intel Xeon).", "search by a learned potential (OrbMol-v2) plus a model of solvation, 2 runs (3 to 4 atoms): 10 to 60 s each on 4 vCPUs (AMD EPYC).", "vibrations by B3LYP-D4 in C-PCM water, in PySCF, 2 runs (3 to 4 atoms): 7 to 13 s each on 4 vCPUs (AMD EPYC).", "relaxation of the lowest candidates by B3LYP-D4 in C-PCM water, in PySCF (15 atoms): 262 s on 8 vCPUs (AMD EPYC).", "def2-TZVPD single points in PySCF, in four functionals in SMD water, and in ωB97M-V also in C-PCM and a vacuum, 5 runs (3 to 17 atoms): 18 to 273 s each on 4 vCPUs (AMD EPYC)."]}